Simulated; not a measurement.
{"formula": "LaInSe2", "space_group": "Amm2", "property": "relaxed structure and formation energy", "method": {"name": "r²SCAN+rVV10", "program": "dft", "known_error": "On compounds with a large volume per atom in our tests, it missed measured formation enthalpies by 0.06 eV per atom and volumes by 1.7% on average. Its competing phases and elements may have used any of our builds. Put on one zero, their energies agreed within 0.13 meV per atom in nine of ten, but about one magnetic run in fifty ended in another state."}, "notes": ["A learned potential took the relaxation's first steps, and DFT finished it. No distortion of lower symmetry was looked for, except any that an order of spins or orbitals brings, so the crystal may be unstable against one.", "The hull is built from a list of measured and predicted phases of these elements, in the same method. Most of those were relaxed by a learned potential and then loosely by DFT, which in a few left the potential's cell as it was.", "A label such as Se1 counts that element's sites, in the structure's order.", "The formation energy is relative to double hcp La, fcc In and trigonal Se.", "Our list of phases has no other structure of this formula, so none was compared."], "caution": "Some of these results are doubtful; see the notes after them.", "structure": {"cell": {"a": 4.424, "b": 4.167, "c": 11.365}, "sites": [["La", "2a", 0, 0, 0], ["In", "2b", 0.5, 0, 0.2112], ["Se", "2a", 0, 0, 0.7139], ["Se", "2b", 0.5, 0, 0.4428]], "relaxed_in": "r²SCAN+rVV10", "before_relaxation": {"source": "a calculated one from the Alexandria database", "space_group": "Amm2", "cell": {"a": 4.49, "b": 4.185, "c": 11.411}, "sites": [["La", "2a", 0, 0, 0], ["In", "2b", 0.5, 0, 0.2116], ["Se", "2a", 0, 0, 0.7134], ["Se", "2b", 0.5, 0, 0.4463]]}}, "values": {"formation_energy_eV_per_atom": -1.614, "energy_above_hull_meV_per_atom": 22, "cohesive_energy_eV_per_atom": 4.68, "band_gap_eV": 0.17, "gap_is_direct": false, "least_direct_gap_eV": 0.6, "density_g_per_cm3": 6.53, "volume_Å3_per_atom": 26.19, "magnetic_order": "none", "dimensions_of_bonding": 3, "is_polar": true, "nearest_neighbours_Å": {"In–Se": 2.63, "La–Se": 3.11}, "neighbours": {"La": "7 Se (4 at 3.11, 2 at 3.20 and 1 at 3.25 Å) and 2 In at 3.26 Å", "In": "5 Se (1 at 2.63 and 4 at 3.04 Å) and 2 La at 3.26 Å", "Se1": "4 In at 3.04 Å and 3 La (2 at 3.20 and 1 at 3.25 Å)", "Se2": "1 In at 2.63 Å and 4 La at 3.11 Å"}, "lowest_mixture_of_other_formulas": [{"formula": "La2Se3", "space_group": "Pnma", "share_of_atoms": 0.625, "formation_energy_eV_per_atom": -2.356, "structure_is_by_analogy": true}, {"formula": "InSe", "space_group": "R3m", "share_of_atoms": 0.25, "formation_energy_eV_per_atom": -0.654, "structure_is_from": "the Materials Project"}, {"formula": "In", "share_of_atoms": 0.125}], "energy_above_that_mixture_meV_per_atom": 22}, "notes_on_the_results": {"notes": ["With a gap as narrow as this crystal's, r²SCAN+rVV10 can put the wrong valley lowest, as it does in Ge.", "Through its 7 Se, La shares faces with 2 La, edges with 2 La and 6 In, and corners with 8 La and 4 In. Through its 5 Se, In shares edges with 6 La and 4 In, and corners with 4 La and 4 In (In–Se–In 179°).", "The relaxed crystal is itself among the listed phases, one from Alexandria.", "No moments survive from a start with parallel spins.", "The band gap is indirect, from the zone-boundary point k = (0.5, 0, 1) to a point near k = (0, 0, 0.64). The least direct gap lies at a point near k = (0.5, 0, 0.56). Here k is in the reciprocal axes of the conventional cell.", "In r²SCAN+rVV10, a gap as narrow as this crystal's is often half the real one, or less."]}, "run_times": {"relaxation_and_ground_state": ["The learned potential PET-MAD, first guess at the structure, which DFT may not use (4 atoms): 17 s on 4 vCPUs (AMD EPYC).", "r²SCAN+rVV10 single point, 3 runs (4 atoms): from 8 s (100 k-points, spin-polarised) to 11 s (420 k-points) on 4 vCPUs (AMD EPYC), summing to 28 s.", "r²SCAN+rVV10 relaxation (4 atoms, 200 k-points, 5 steps): 15 s on 4 vCPUs (AMD EPYC).", "r²SCAN+rVV10 single point with band energies, 3 runs (4 atoms, 200 k-points): from 7 s (bands at 14 k-points) to 14 s (bands at 49 k-points) on 4 vCPUs (AMD EPYC), summing to 33 s.", "Together these used 6.2 vCPU-minutes."]}}